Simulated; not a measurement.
{"formula": "NiZrF6", "space_group": "Fm-3m", "property": "orbital make-up of the electronic states", "method": {"name": "r²SCAN+U (U = 2.4 eV on Ni), with Löwdin's projections of the states", "program": "our DFT code", "known_error": "In our tests on eleven compounds of Cr to Ni, VASP's U, which acts on other orbitals than our DFT code's, gave the d states 1 to 9 points more of the valence edge, in one made the lowest empty state another band's, and moved the d states' centre up by up to 0.4 eV and the anion's p down by up to 0.6 in the five where those were compared, while another choice of orbitals often changes a share by 10 to 60% of itself."}, "notes": ["Our DFT code projects the states on free atoms' orbitals, made orthogonal by Löwdin's method, and our own script averages over energy, so counts and shares are approximate.", "A shell's centre is the mean energy of the middle 80% of its filled states, over all its element's atoms, and its marks are the means around their 10% and 90% points. Its count includes its share of the bonds, so a formally empty shell has one too.", "What a shell has below the lowest energy that is counted, as in the 2s bands of N, O and F, is left out, so its count can be short.", "Energies are from the valence-band top, and states are counted down to −12 eV. A shell may have gaps between its marks, so its centre is a mean and needn't be a level. Weight in a distant band can pull a mark far out, and the centre too.", "The U lowers the filled states of the shell that it acts on and raises the empty ones, so these figures depend on its size.", "The shares of the highest filled and the lowest empty state are means over any states that are degenerate with them. Those within 0.3 eV can differ, since a flatter band nearby can outweigh that state.", "The rest of the states lies in shells that aren't named, such as most elements' outer s, or in no orbital, as between the atoms. Most metals' empty p shells aren't projected on, so their neighbours' counts and shares take in part of that weight.", "The remaining notes are on the crystal's structure and ground state.", "In our tests on five chlorides and bromides, the gap in r²SCAN with a U was up to 1.5 eV too narrow. We have tested no fluoride, whose gap may be several eV too narrow.", "r²SCAN+U can choose the wrong magnetic order, or give one to a crystal that really has none."], "structure": {"cell": {"a": 8.011}, "sites": [["Ni", "4a", 0, 0, 0], ["Zr", "4b", 0.5, 0.5, 0.5], ["F", "24e", 0.249, 0, 0]], "relaxed_in": "r²SCAN+U (U = 2.4 eV on Ni)", "starting_structure": "a calculated one from the Materials Project"}, "values": {"filled_shells": {"Ni 3d": {"electrons_per_atom": 8.1, "centre_eV": -1.29, "lower_mark_eV": -4.4, "upper_mark_eV": -0.1}, "Zr 4d": {"electrons_per_atom": 1.5, "centre_eV": -3.72, "lower_mark_eV": -5.3, "upper_mark_eV": -2.1}, "F 2p": {"electrons_per_atom": 5.6, "centre_eV": -2.78, "lower_mark_eV": -4.6, "upper_mark_eV": -1.4}}, "shares_within_0.3_eV_of_the_valence_band_top_percent": {"Ni 3d": 82, "F 2p": 18, "Zr 4d": 1}, "shares_within_0.3_eV_of_the_conduction_band_bottom_percent": {"Ni 3d": 89, "F 2p": 6, "Zr 4d": 3, "the rest": 3}, "shares_of_the_highest_filled_state_percent": {"Ni 3d": 79, "F 2p": 21}, "shares_of_the_lowest_empty_state_percent": {"Ni 3d": 88, "F 2p": 5, "Zr 4d": 4, "the rest": 3}}, "ground_state": {"method": "r²SCAN+U", "program": "our DFT code", "energy_above_hull_meV_per_atom": 23, "magnetic_order": "antiferromagnetic"}, "run_times": {"this_property": ["Our DFT code, r²SCAN+U single point with density of states (16 atoms, 5×5×5 k-mesh, 12×12×12 k-mesh for the density of states, spin-polarised): 45 s on 16 vCPUs (AMD EPYC)."]}}